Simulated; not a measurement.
{"formula": "Sc6As5S", "space_group": "C2/m", "property": "phonon-limited electrical resistivity", "method": {"name": "Harmonic phonons and their coupling to the electrons by linear response in r²SCAN, without spin–orbit coupling, and then the Boltzmann equation, whose result our own script scales to the converged plasma energy", "program": "dft", "known_error": "In our tests it gave 0.35 to 1.6 times the measured resistivities of 37 compounds, and typically 0.85 times."}, "notes": ["The mesh of phonons stands for a supercell 12 Å wide. The electrons' smearing of 0.4 eV, with which the phonons were calculated, can hide a weak charge-density wave. For the sums over the Fermi surface, the phonons and their coupling were interpolated onto a much denser mesh.", "The resistivity that is given without an axis is the inverse of the conductivity's mean over directions, the mean free path is a mean too, and the plasma energy a root mean square.", "In our tests on 20 superconductors, λ in r²SCAN was typically 1.5 times the value inferred from experiment."], "caution": "Some of these results are doubtful; see the notes after them.", "values": {"resistivity_300K_microohm_cm": 16, "principal_resistivity_300K_microohm_cm": [16, 16, 17], "directions_of_principal_resistivity": ["at 23° to a", "at 3° to c", "along b"], "resistivity_rise_300K_percent_per_K": 0.39, "resistivity_77K_microohm_cm": 1.5, "resistivity_of_8nm_wire_along_best_of_three_axes_300K_microohm_cm": 54, "current_weighted_mean_free_path_300K_nm": 19, "drude_lifetime_300K_fs": 26, "electronic_thermal_conductivity_by_wiedemann_franz_300K_W_per_m_K": 45, "plasma_energy_eV": 3.4, "principal_plasma_energy_eV": [3.3, 3.4, 3.4], "directions_of_principal_plasma_energy": ["along b", "at 4° to c", "at 24° to a"], "root_mean_square_fermi_speed_1e6_m_per_s": 0.7, "states_of_both_spins_at_fermi_level_per_eV_per_atom": 0.18, "electron_phonon_coupling_lambda": 0.14, "transport_electron_phonon_coupling": 0.17, "phonon_energy_below_which_half_of_the_transport_coupling_lies_meV": 29, "phonon_energy_below_which_half_of_the_resistivity_at_77K_lies_meV": 23}, "structure": {"cell": {"a": 6.658, "b": 11.524, "c": 6.654, "beta": 109.48}, "sites": [["Sc", "4i", 0.2503, 0, 0.751], ["Sc", "8j", 0.2498, 0.3334, 0.7498], ["As", "2a", 0, 0, 0], ["As", "4g", 0, 0.3333, 0], ["As", "4h", 0, 0.1667, 0.5], ["S", "2d", 0, 0.5, 0.5]], "relaxed_in": "r²SCAN", "starting_structure": "a calculated one from the Alexandria database"}, "ground_state": {"method": "r²SCAN", "program": "dft", "energy_above_hull_meV_per_atom": 0, "magnetic_order": "none"}, "notes_on_the_results": {"notes": ["In μΩ cm, the resistivity is 1207 times the transport coupling, λ_tr, over the square of the plasma energy in eV, times 0.91 for how fully 300 K excites the phonons, and times 0.98 for the rest: the current favours the states that scatter least, and the bands change within kT of the Fermi level. The rise with temperature and the value at 77 K are by Ziman's formula, which at 77 K lay 10 to 80% above the full Boltzmann equation in our tests.", "The wire is a square one along a, the best of three directions at right angles, whose walls scatter every electron diffusely. Wires in other directions may differ: in our two tests on cubic metals, they gave up to 7% more in NiAl, and about twice as much in ReO₃.", "The mean free path isn't scaled to the converged plasma energy, and its convergence with the mesh for the Fermi surface wasn't checked. With an eighth of the points on the mesh for the Fermi surface, the resistivity comes out 2% lower, and changes by up to 2% along single directions, and the wire's differs by 1%. The full mesh's density of states is within 3% of the converged one. The phonons' own mesh wasn't refined. At q = (0, 1, 0), q = (0, 1, 0.5), q = (0.5, 0.5, 0) and q = (0.5, 0.5, −0.5) in the reciprocal axes of the cell that is given, where a distortion would double the primitive cell, the phonons are merely interpolated, so an instability there could be missed."]}, "run_times": {"this_property": ["r²SCAN single point, 2 runs (12 atoms): 10 s (36 k-points) and 23 s (448 k-points) on 4 vCPUs.", "r²SCAN relaxation (12 atoms, 180 k-points, 2 steps): 23 s on 4 vCPUs (Intel Xeon 6975P-C).", "r²SCAN DFPT electron–phonon coupling with its ground state, Boltzmann resistivity and Eliashberg equations (12 atoms, 162 k-points, 6-point q-mesh, 3,072-point fine k- and q-mesh): 43 min on 60 vCPUs (Intel Xeon).", "Together these used 43 vCPU-hours."]}}